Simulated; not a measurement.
{"formula": "Sr2CoWO6", "space_group": "P2_1/c", "property": "Bader charges", "method": {"name": "r²SCAN+U (U = 2.3 eV on Co and 3 eV on W), with Bader's analysis of the density", "program": "our DFT code", "known_error": "In our tests on over 100 crystals, our DFT code's and VASP's mean charges of an element differed by 0.01 e in the median, and by about 0.3 e at most, in perchlorates, where our DFT code's match a calculation with all the electrons."}, "notes": ["A Bader charge is not an oxidation state: in a salt it's usually smaller, and in an alloy it also counts how the atoms share the space.", "Our own script averages the atoms' charges, and gives any maximum of the density on a bond between two like atoms of a non-metal or metalloid to those atoms.", "The values leave out spin–orbit coupling.", "The remaining notes are on the crystal's structure and ground state.", "In our tests on oxides, the gap in r²SCAN with a U missed measured ones by 0.5 eV on average, and was about as often too wide as too narrow.", "r²SCAN+U can choose the wrong magnetic order, or give one to a crystal that really has none."], "structure": {"cell": {"a": 5.621, "b": 5.612, "c": 9.709, "beta": 125.27}, "sites": [["Sr", "4e", 0.253, 0.0198, 0.7499], ["Co", "2a", 0, 0, 0], ["W", "2d", 0.5, 0, 0.5], ["O", "4e", 0.208, 0.0077, 0.2609], ["O", "4e", 0.2647, 0.7164, 0.0267], ["O", "4e", 0.3145, 0.2364, 0.0285]], "relaxed_in": "r²SCAN+U (U = 2.3 eV on Co and 3 eV on W)", "starting_structure": "a measured one from the Crystallography Open Database"}, "values": {"mean_charges_e": {"Sr": 1.64, "Co": 1.44, "W": 3.16, "O": -1.31}, "mean_basin_volumes_Å3": {"Sr": 15.7, "Co": 8.8, "W": 8.3, "O": 12.7}}, "ground_state": {"method": "r²SCAN+U", "program": "our DFT code", "energy_above_hull_meV_per_atom": 0, "magnetic_order": "antiferromagnetic"}, "run_times": {"this_property": ["Our DFT code, r²SCAN+U single point with Bader charges (40 atoms, 80 k-points, spin-polarised): 58 s on 16 vCPUs (AMD EPYC)."]}}